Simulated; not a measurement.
{"formula": "Ba4CuZn", "space_group": "P4/mmm", "property": "optical response and colour of a metal", "method": {"name": "r²SCAN+rVV10", "program": "dft", "known_error": "In our tests on 21 metals, its reflectance near 633 nm missed the measured one by 4 percentage points in the median, but by 19 to 28 in copper, TiN and AuAl₂, and in an earlier test by 38 in VN."}, "notes": ["The spectrum is that of independent particles, without local fields or spin–orbit coupling. The free electrons' damping isn't calculated, but taken as 0.1 eV. The transitions between bands are smeared by 0.1 eV, and their lifetimes, which would smooth peaks and dips, are left out.", "A reflectance is a flat surface's at normal incidence, and the colour is that of its mirror reflection in daylight. They and ε are means over polarisations. The film is free-standing and has that mean ε, and the sunlight is AM1.5G. The sphere is far smaller than the wavelength, and a value for a range is a mean over photon energy.", "These are the figures of the magnetic order that is given, and can change much with that order. The plasma energy and colour can be far off if the moments are false. Local fields would change ε most for light polarised perpendicular to its layers.", "The lowest plasmon is taken as the first energy at which ε₁ rises through zero with an ε₂ under 2, or under 5 if that zero is sharp. The strongest peak of energy loss can lie far higher."], "caution": "The crystal's structure or ground state is in some doubt; see the notes after the results.", "structure": {"cell": {"a": 4.029, "c": 15.158}, "sites": [["Ba", "2g", 0, 0, 0.3724], ["Ba", "2h", 0.5, 0.5, 0.1211], ["Cu", "1a", 0, 0, 0], ["Zn", "1d", 0.5, 0.5, 0.5]], "relaxed_in": "r²SCAN+rVV10", "starting_structure": "a calculated one from the Alexandria database"}, "values": {"unscreened_plasma_energy_of_free_electrons_eV": 2.9, "least_unscreened_plasma_energy_over_polarisations_eV": 2.04, "polarisation_of_plasmon_and_onset": "across c", "lowest_plasmon_eV": 7.73, "interband_onset_eV": null, "reflectance_percent": {"450 nm": 43, "550 nm": 47, "633 nm": 53, "650 nm": 54}, "permittivity_at_633_nm": {"ε1": -4.1, "ε2": 8.7}, "interband_ε2": {"0.5 eV": 27, "0.75 eV": 27, "1 eV": 27, "1.25 eV": 24, "1.5 eV": 16, "2 eV": 8.4, "3 eV": 5.8, "5 eV": 3.3}, "plasmonic_quality_−ε1/ε2_at_633_nm": 0.48, "colour_CIELAB": {"L*": 74, "a*": 2, "b*": 5, "C*": 6}, "sunlight_absorbed_by_an_opaque_piece_percent": 46, "daylight_through_a_10_nm_film_percent": 46, "width_of_hyperbolic_range_eV": 0.0, "absorption_of_a_small_sphere_in_water_um2_per_um3": {"400 to 700 nm": 35, "700 to 1350 nm": 7.8}, "mean_interband_ε2_from_800_to_2500_nm": 24}, "ground_state": {"method": "r²SCAN+rVV10", "program": "dft", "energy_above_hull_meV_per_atom": 34, "magnetic_order": "ferromagnetic", "kind_of_order_is_decided_in_this_method": false}, "notes_on_the_results": {"notes": ["The free electrons' plasma energy is 2.90 eV (3.3 across c and 2.0 along c). The plasmon is given for light polarised across c, where the crystal conducts best. With the transitions between bands, the lowest plasmon lies at 7.73 eV, where that polarisation's ε₁ rises through zero and ε₂, with the free electrons' part, is 0.66. By axis, the lowest plasmons are: 7.73 eV across c and 7.68 eV (a zero at 0.58 eV is too damped) along c.", "For light polarised across c, the ε₂ of the transitions between bands is already over 1 at 0.3 eV, the lowest energy that is looked at, so no onset is given. A clear window, in which it stays under 1 just above the plasmon, is looked for only where the plasmon lies under 5 eV.", "At 633 nm, depending on the polarisation, it reflects 54% across c and 49% along c, a contrast of 5 points.", "The absorption of a small sphere of it in water has no strong, clear peak between 0.5 and 5 eV, but rises to 113 μm² per μm³ by 5 eV. The sphere's plasmon needs ε₁ near −3.5 and a small ε₂.", "From 0.58 eV to 1.24 eV, ε₁ is negative for one polarisation and positive for another, and that is the widest of several such stretches. But to count as hyperbolic it has to be larger in size than ε₂ in both, and no such range is 0.05 eV wide. Within that stretch it comes nearest at 0.64 eV, where ε is −6.2 + 30i across c and 5.0 + 23i along c.", "The remaining notes are on the crystal's structure and ground state.", "The magnetic order is undecided, since no order with opposed spins was tried. DFT often gives a metal weak moments that the real one lacks, so this one's may not be real."]}, "run_times": {"this_property": ["r²SCAN+rVV10 single point with independent-particle optics (6 atoms, 392 k-points, 123 bands, k·p interpolation between the k-points, spin-polarised): 56 s on 16 vCPUs (AMD EPYC)."]}}